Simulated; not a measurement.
{"formula": "ZnC4N6", "space_group": "Pnma", "property": "shifts of the vibrations at Γ with pressure", "method": {"name": "harmonic modes at Γ, from force constants by displacements in r²SCAN+rVV10, in cells with 2% less and more volume, with the shape and atoms relaxed", "program": "The DFT code, with our own scripts for the modes and their slopes", "known_error": "In our tests on 14 insulators without moments, half of 62 measured slopes, all under 10 cm⁻¹ per GPa, were met within 0.4, and nine in ten within 1.1."}, "notes": ["A Grüneisen parameter is −d ln ν/d ln V, and a slope is that times the frequency over the bulk modulus, both at zero pressure and 0 K.", "A line whose frequency is imaginary or zero is given no shift.", "Under 50 cm⁻¹ neither a Grüneisen parameter nor a slope counts as a value, since a small error in the forces can change them much.", "In our tests, two codes' Grüneisen parameters differed by up to 0.15 for lines above 170 cm⁻¹, and mostly by up to 0.4 for those from 90 to 150, and none under 90 was compared. For a line near 90 cm⁻¹ that pressure softens fast, they were −5.9 and −4.4.", "Polar modes are taken at their transverse frequencies.", "A negative frequency is an imaginary one.", "The remaining notes are on the crystal's structure and ground state.", "The gap in r²SCAN+rVV10 is typically 20 to 30% too narrow, by our tests."], "caution": "Some of these results are doubtful; see the notes after them.", "structure": {"cell": {"a": 7.66, "b": 7.6, "c": 11.33}, "sites": [["Zn", "4c", 0.2162, 0.25, 0.1558], ["C", "4c", 0.0641, 0.25, 0.478], ["C", "4c", 0.3625, 0.25, 0.4724], ["C", "8d", 0.2259, 0.1007, 0.7755], ["N", "4c", 0.004, 0.25, 0.0649], ["N", "4c", 0.1613, 0.25, 0.8039], ["N", "4c", 0.2154, 0.25, 0.5259], ["N", "4c", 0.4187, 0.25, 0.0525], ["N", "8d", 0.226, 0.0425, 0.2569]], "relaxed_in": "r²SCAN+rVV10", "starting_structure": "a measured one from the Crystallography Open Database"}, "values": {"highest_mode_slope_cm-1_per_GPa": 8.8, "highest_mode_gruneisen_parameter": 0.06, "least_gruneisen_parameter_of_modes_from_50_cm-1": -3.7, "modes": [{"frequency_cm-1": -17, "symmetry": "B3g", "allowed_in": "Raman", "gruneisen_parameter": null, "slope_cm-1_per_GPa": null, "kinetic_energy_and_motion": "N 61%, C 30%; shifts C₂N₃ groups"}, {"frequency_cm-1": -15, "symmetry": "B1g", "allowed_in": "Raman", "gruneisen_parameter": null, "slope_cm-1_per_GPa": null, "kinetic_energy_and_motion": "N 42%, Zn 39%, C 19%"}, {"frequency_cm-1": -14, "symmetry": "Au", "allowed_in": "neither Raman nor infrared", "gruneisen_parameter": null, "slope_cm-1_per_GPa": null, "kinetic_energy_and_motion": "N 63%, Zn 24%"}, {"frequency_cm-1": 19, "symmetry": "Ag", "allowed_in": "Raman", "gruneisen_parameter": null, "slope_cm-1_per_GPa": null, "kinetic_energy_and_motion": "N 44%, Zn 32%, C 25%; shifts C₂N₃ groups"}, {"frequency_cm-1": 27, "symmetry": "B1u", "allowed_in": "infrared", "gruneisen_parameter": null, "slope_cm-1_per_GPa": null, "kinetic_energy_and_motion": "N 56%, C 29%; shifts C₂N₃ groups"}, {"frequency_cm-1": 33, "symmetry": "B2g", "allowed_in": "Raman", "gruneisen_parameter": null, "slope_cm-1_per_GPa": null, "kinetic_energy_and_motion": "N 53%, C 28%, Zn 19%; shifts C₂N₃ groups"}, {"frequency_cm-1": 39, "symmetry": "B3g", "allowed_in": "Raman", "gruneisen_parameter": null, "slope_cm-1_per_GPa": null, "kinetic_energy_and_motion": "N 55%, Zn 31%"}, {"frequency_cm-1": 43, "symmetry": "Au", "allowed_in": "neither Raman nor infrared", "gruneisen_parameter": null, "slope_cm-1_per_GPa": null, "kinetic_energy_and_motion": "N 66%, C 19%; turns C₂N₃ groups"}, {"frequency_cm-1": 45, "symmetry": "B2u", "allowed_in": "infrared", "gruneisen_parameter": null, "slope_cm-1_per_GPa": null, "kinetic_energy_and_motion": "N 76%; turns C₂N₃ groups"}, {"frequency_cm-1": 51, "symmetry": "B2g", "allowed_in": "Raman", "gruneisen_parameter": 2.4, "slope_cm-1_per_GPa": 8.1, "kinetic_energy_and_motion": "Zn 44%, N 43%"}, {"frequency_cm-1": 52, "symmetry": "B3g", "allowed_in": "Raman", "gruneisen_parameter": -3.7, "slope_cm-1_per_GPa": -12.7, "kinetic_energy_and_motion": "N 77%, C 18%; turns C₂N₃ groups"}, {"frequency_cm-1": 52, "symmetry": "B1g", "allowed_in": "Raman", "gruneisen_parameter": 3.8, "slope_cm-1_per_GPa": 13.1, "kinetic_energy_and_motion": "N 71%, C 28%; shifts C₂N₃ groups"}, {"frequency_cm-1": 58, "symmetry": "Au", "allowed_in": "neither Raman nor infrared", "gruneisen_parameter": 1.7, "slope_cm-1_per_GPa": 6.5, "kinetic_energy_and_motion": "N 75%, C 22%; turns C₂N₃ groups"}, {"frequency_cm-1": 60, "symmetry": "B1u", "allowed_in": "infrared", "gruneisen_parameter": 1.8, "slope_cm-1_per_GPa": 7.0, "kinetic_energy_and_motion": "N 43%, Zn 36%, C 21%; shifts C₂N₃ groups"}, {"frequency_cm-1": 65, "symmetry": "B3u", "allowed_in": "infrared", "gruneisen_parameter": 5.3, "slope_cm-1_per_GPa": 22.7, "kinetic_energy_and_motion": "N 43%, Zn 35%, C 22%; shifts C₂N₃ groups"}, {"frequency_cm-1": 66, "symmetry": "B2g", "allowed_in": "Raman", "gruneisen_parameter": 4.8, "slope_cm-1_per_GPa": 20.9, "kinetic_energy_and_motion": "N 52%, C 25%, Zn 22%; shifts C₂N₃ groups"}, {"frequency_cm-1": 74, "symmetry": "Ag", "allowed_in": "Raman", "gruneisen_parameter": 2.2, "slope_cm-1_per_GPa": 10.8, "kinetic_energy_and_motion": "N 58%, C 30%; shifts C₂N₃ groups"}, {"frequency_cm-1": 76, "symmetry": "B3u", "allowed_in": "infrared", "gruneisen_parameter": 3.4, "slope_cm-1_per_GPa": 17.1, "kinetic_energy_and_motion": "N 58%, C 25%, Zn 17%; shifts C₂N₃ groups"}, {"frequency_cm-1": 79, "symmetry": "Au", "allowed_in": "neither Raman nor infrared", "gruneisen_parameter": 1.3, "slope_cm-1_per_GPa": 6.6, "kinetic_energy_and_motion": "N 67%, C 24%; shifts C₂N₃ groups"}, {"frequency_cm-1": 80, "symmetry": "Ag", "allowed_in": "Raman", "gruneisen_parameter": 3.3, "slope_cm-1_per_GPa": 17.5, "kinetic_energy_and_motion": "Zn 45%, N 39%, C 16%"}, {"frequency_cm-1": 80, "symmetry": "B2u", "allowed_in": "infrared", "gruneisen_parameter": 0.8, "slope_cm-1_per_GPa": 4.5, "kinetic_energy_and_motion": "N 81%, C 19%; turns C₂N₃ groups"}, {"frequency_cm-1": 81, "symmetry": "B1g", "allowed_in": "Raman", "gruneisen_parameter": 0.3, "slope_cm-1_per_GPa": 1.6, "kinetic_energy_and_motion": "N 84%, C 16%; turns C₂N₃ groups"}, {"frequency_cm-1": 102, "symmetry": "B3g", "allowed_in": "Raman", "gruneisen_parameter": 0.8, "slope_cm-1_per_GPa": 5.3, "kinetic_energy_and_motion": "N 87%; turns C₂N₃ groups"}, {"frequency_cm-1": 103, "symmetry": "B1u", "allowed_in": "infrared", "gruneisen_parameter": 4.1, "slope_cm-1_per_GPa": 28.3, "kinetic_energy_and_motion": "N 77%, C 16%; turns C₂N₃ groups"}, {"frequency_cm-1": 104, "symmetry": "B2u", "allowed_in": "infrared", "gruneisen_parameter": 1.3, "slope_cm-1_per_GPa": 9.1, "kinetic_energy_and_motion": "N 73%, C 25%; shifts C₂N₃ groups"}, {"frequency_cm-1": 112, "symmetry": "B2g", "allowed_in": "Raman", "gruneisen_parameter": 2.6, "slope_cm-1_per_GPa": 19.1, "kinetic_energy_and_motion": "N 74%, C 21%"}, {"frequency_cm-1": 114, "symmetry": "B1g", "allowed_in": "Raman", "gruneisen_parameter": 1.1, "slope_cm-1_per_GPa": 8.5, "kinetic_energy_and_motion": "N 85%; turns C₂N₃ groups"}, {"frequency_cm-1": 120, "symmetry": "Ag", "allowed_in": "Raman", "gruneisen_parameter": 3.1, "slope_cm-1_per_GPa": 25.0, "kinetic_energy_and_motion": "N 79%, C 20%; turns C₂N₃ groups"}, {"frequency_cm-1": 127, "symmetry": "B3u", "allowed_in": "infrared", "gruneisen_parameter": 2.3, "slope_cm-1_per_GPa": 19.5, "kinetic_energy_and_motion": "N 78%, C 21%; turns C₂N₃ groups"}, {"frequency_cm-1": 137, "symmetry": "B1g", "allowed_in": "Raman", "gruneisen_parameter": -0.6, "slope_cm-1_per_GPa": -5.5, "kinetic_energy_and_motion": "N 79%, C 17%; turns C₂N₃ groups"}, {"frequency_cm-1": 138, "symmetry": "B2u", "allowed_in": "infrared", "gruneisen_parameter": -0.5, "slope_cm-1_per_GPa": -4.6, "kinetic_energy_and_motion": "N 83%, C 17%; turns C₂N₃ groups"}, {"frequency_cm-1": 150, "symmetry": "B3u", "allowed_in": "infrared", "gruneisen_parameter": 0.7, "slope_cm-1_per_GPa": 6.5, "kinetic_energy_and_motion": "N 61%, Zn 22%, C 17%"}, {"frequency_cm-1": 154, "symmetry": "B3g", "allowed_in": "Raman", "gruneisen_parameter": 0.0, "slope_cm-1_per_GPa": 0.0, "kinetic_energy_and_motion": "N 71%, C 18%; turns C₂N₃ groups"}, {"frequency_cm-1": 155, "symmetry": "Ag", "allowed_in": "Raman", "gruneisen_parameter": 0.6, "slope_cm-1_per_GPa": 6.5, "kinetic_energy_and_motion": "N 60%, Zn 20%, C 19%"}, {"frequency_cm-1": 157, "symmetry": "B1g", "allowed_in": "Raman", "gruneisen_parameter": -0.1, "slope_cm-1_per_GPa": -1.3, "kinetic_energy_and_motion": "N 61%, Zn 26%"}, {"frequency_cm-1": 160, "symmetry": "Au", "allowed_in": "neither Raman nor infrared", "gruneisen_parameter": 0.1, "slope_cm-1_per_GPa": 0.6, "kinetic_energy_and_motion": "N 81%, C 17%; turns C₂N₃ groups"}, {"frequency_cm-1": 161, "symmetry": "B2g", "allowed_in": "Raman", "gruneisen_parameter": 0.6, "slope_cm-1_per_GPa": 6.3, "kinetic_energy_and_motion": "N 62%, C 26%"}, {"frequency_cm-1": 168, "symmetry": "B2u", "allowed_in": "infrared", "gruneisen_parameter": 0.0, "slope_cm-1_per_GPa": 0.1, "kinetic_energy_and_motion": "N 69%, Zn 23%; turns C₂N₃ groups"}, {"frequency_cm-1": 169, "symmetry": "B3g", "allowed_in": "Raman", "gruneisen_parameter": 0.4, "slope_cm-1_per_GPa": 4.9, "kinetic_energy_and_motion": "N 70%, C 17%; turns C₂N₃ groups"}, {"frequency_cm-1": 178, "symmetry": "Au", "allowed_in": "neither Raman nor infrared", "gruneisen_parameter": 0.25, "slope_cm-1_per_GPa": 3.0, "kinetic_energy_and_motion": "N 70%, Zn 19%; turns C₂N₃ groups"}, {"frequency_cm-1": 182, "symmetry": "B1u", "allowed_in": "infrared", "gruneisen_parameter": 1.31, "slope_cm-1_per_GPa": 15.8, "kinetic_energy_and_motion": "N 67%, C 18%, Zn 15%"}, {"frequency_cm-1": 201, "symmetry": "Ag", "allowed_in": "Raman", "gruneisen_parameter": 0.3, "slope_cm-1_per_GPa": 4.0, "kinetic_energy_and_motion": "N 86%"}, {"frequency_cm-1": 212, "symmetry": "B3u", "allowed_in": "infrared", "gruneisen_parameter": 0.57, "slope_cm-1_per_GPa": 8.0, "kinetic_energy_and_motion": "N 89%"}, {"frequency_cm-1": 220, "symmetry": "B2g", "allowed_in": "Raman", "gruneisen_parameter": 1.06, "slope_cm-1_per_GPa": 15.5, "kinetic_energy_and_motion": "N 77%, C 23%"}, {"frequency_cm-1": 221, "symmetry": "B1u", "allowed_in": "infrared", "gruneisen_parameter": 0.87, "slope_cm-1_per_GPa": 12.8, "kinetic_energy_and_motion": "N 75%, C 20%; shifts C₂N₃ groups"}, {"frequency_cm-1": 226, "symmetry": "B1u", "allowed_in": "infrared", "gruneisen_parameter": 0.43, "slope_cm-1_per_GPa": 6.5, "kinetic_energy_and_motion": "N 85%; bends C₂N₃ groups"}, {"frequency_cm-1": 226, "symmetry": "Ag", "allowed_in": "Raman", "gruneisen_parameter": 0.8, "slope_cm-1_per_GPa": 12.0, "kinetic_energy_and_motion": "N 60%, C 27%"}, {"frequency_cm-1": 230, "symmetry": "B3u", "allowed_in": "infrared", "gruneisen_parameter": 0.98, "slope_cm-1_per_GPa": 14.9, "kinetic_energy_and_motion": "N 53%, C 29%, Zn 18%"}, {"frequency_cm-1": 233, "symmetry": "B2g", "allowed_in": "Raman", "gruneisen_parameter": 0.64, "slope_cm-1_per_GPa": 9.9, "kinetic_energy_and_motion": "N 79%"}, {"frequency_cm-1": 237, "symmetry": "B3u", "allowed_in": "infrared", "gruneisen_parameter": 0.39, "slope_cm-1_per_GPa": 6.1, "kinetic_energy_and_motion": "N 82%; bends C₂N₃ groups"}, {"frequency_cm-1": 240, "symmetry": "Ag", "allowed_in": "Raman", "gruneisen_parameter": 0.6, "slope_cm-1_per_GPa": 9.6, "kinetic_energy_and_motion": "N 81%, Zn 16%; bends C₂N₃ groups"}, {"frequency_cm-1": 244, "symmetry": "B1u", "allowed_in": "infrared", "gruneisen_parameter": 0.72, "slope_cm-1_per_GPa": 11.6, "kinetic_energy_and_motion": "N 62%, C 20%, Zn 18%; bends C₂N₃ groups"}, {"frequency_cm-1": 244, "symmetry": "B2g", "allowed_in": "Raman", "gruneisen_parameter": 0.46, "slope_cm-1_per_GPa": 7.5, "kinetic_energy_and_motion": "N 73%, Zn 17%; bends C₂N₃ groups"}, {"frequency_cm-1": 281, "symmetry": "Ag", "allowed_in": "Raman", "gruneisen_parameter": 1.0, "slope_cm-1_per_GPa": 18.7, "kinetic_energy_and_motion": "N 56%, Zn 26%, C 18%"}, {"frequency_cm-1": 282, "symmetry": "B3u", "allowed_in": "infrared", "gruneisen_parameter": 0.9, "slope_cm-1_per_GPa": 16.8, "kinetic_energy_and_motion": "N 53%, Zn 29%, C 18%"}, {"frequency_cm-1": 284, "symmetry": "B1u", "allowed_in": "infrared", "gruneisen_parameter": 0.89, "slope_cm-1_per_GPa": 16.7, "kinetic_energy_and_motion": "N 55%, Zn 29%, C 16%"}, {"frequency_cm-1": 285, "symmetry": "B2g", "allowed_in": "Raman", "gruneisen_parameter": 0.87, "slope_cm-1_per_GPa": 16.4, "kinetic_energy_and_motion": "N 48%, Zn 33%, C 18%"}, {"frequency_cm-1": 341, "symmetry": "Au", "allowed_in": "neither Raman nor infrared", "gruneisen_parameter": 0.2, "slope_cm-1_per_GPa": 4.6, "kinetic_energy_and_motion": "N 46%, C 27%, Zn 27%; stretches Zn–N"}, {"frequency_cm-1": 342, "symmetry": "B3g", "allowed_in": "Raman", "gruneisen_parameter": 0.2, "slope_cm-1_per_GPa": 4.6, "kinetic_energy_and_motion": "N 46%, Zn 27%, C 27%; stretches Zn–N"}, {"frequency_cm-1": 343, "symmetry": "B2u", "allowed_in": "infrared", "gruneisen_parameter": 0.2, "slope_cm-1_per_GPa": 4.6, "kinetic_energy_and_motion": "N 46%, Zn 28%, C 26%; stretches Zn–N"}, {"frequency_cm-1": 343, "symmetry": "B1g", "allowed_in": "Raman", "gruneisen_parameter": 0.2, "slope_cm-1_per_GPa": 4.6, "kinetic_energy_and_motion": "N 46%, Zn 28%, C 26%; stretches Zn–N"}, {"frequency_cm-1": 351, "symmetry": "B1u", "allowed_in": "infrared", "gruneisen_parameter": 0.36, "slope_cm-1_per_GPa": 8.4, "kinetic_energy_and_motion": "N 48%, Zn 32%, C 20%; stretches Zn–N"}, {"frequency_cm-1": 352, "symmetry": "B3u", "allowed_in": "infrared", "gruneisen_parameter": 0.37, "slope_cm-1_per_GPa": 8.6, "kinetic_energy_and_motion": "N 49%, Zn 30%, C 20%; stretches Zn–N"}, {"frequency_cm-1": 352, "symmetry": "Ag", "allowed_in": "Raman", "gruneisen_parameter": 0.34, "slope_cm-1_per_GPa": 7.9, "kinetic_energy_and_motion": "N 48%, Zn 31%, C 21%; stretches Zn–N"}, {"frequency_cm-1": 353, "symmetry": "B2g", "allowed_in": "Raman", "gruneisen_parameter": 0.36, "slope_cm-1_per_GPa": 8.4, "kinetic_energy_and_motion": "N 48%, Zn 31%, C 21%; stretches Zn–N"}, {"frequency_cm-1": 501, "symmetry": "B2u", "allowed_in": "infrared", "gruneisen_parameter": -0.1, "slope_cm-1_per_GPa": -3.4, "kinetic_energy_and_motion": "C 64%, N 36%; bends C₂N₃ groups"}, {"frequency_cm-1": 502, "symmetry": "Au", "allowed_in": "neither Raman nor infrared", "gruneisen_parameter": -0.09, "slope_cm-1_per_GPa": -3.0, "kinetic_energy_and_motion": "C 63%, N 37%; bends C₂N₃ groups"}, {"frequency_cm-1": 503, "symmetry": "B3g", "allowed_in": "Raman", "gruneisen_parameter": -0.09, "slope_cm-1_per_GPa": -3.1, "kinetic_energy_and_motion": "C 65%, N 35%; bends C₂N₃ groups"}, {"frequency_cm-1": 505, "symmetry": "B1g", "allowed_in": "Raman", "gruneisen_parameter": -0.09, "slope_cm-1_per_GPa": -2.9, "kinetic_energy_and_motion": "C 64%, N 36%; bends C₂N₃ groups"}, {"frequency_cm-1": 514, "symmetry": "B1u", "allowed_in": "infrared", "gruneisen_parameter": -0.12, "slope_cm-1_per_GPa": -4.0, "kinetic_energy_and_motion": "C 79%, N 20%; bends C₂N₃ groups"}, {"frequency_cm-1": 514, "symmetry": "B2u", "allowed_in": "infrared", "gruneisen_parameter": -0.11, "slope_cm-1_per_GPa": -3.8, "kinetic_energy_and_motion": "C 80%, N 20%; bends C₂N₃ groups"}, {"frequency_cm-1": 515, "symmetry": "B2g", "allowed_in": "Raman", "gruneisen_parameter": -0.13, "slope_cm-1_per_GPa": -4.5, "kinetic_energy_and_motion": "C 80%, N 20%; bends C₂N₃ groups"}, {"frequency_cm-1": 515, "symmetry": "B3u", "allowed_in": "infrared", "gruneisen_parameter": -0.13, "slope_cm-1_per_GPa": -4.4, "kinetic_energy_and_motion": "C 81%, N 19%; bends C₂N₃ groups"}, {"frequency_cm-1": 515, "symmetry": "B1g", "allowed_in": "Raman", "gruneisen_parameter": -0.1, "slope_cm-1_per_GPa": -3.4, "kinetic_energy_and_motion": "C 79%, N 21%; bends C₂N₃ groups"}, {"frequency_cm-1": 515, "symmetry": "Ag", "allowed_in": "Raman", "gruneisen_parameter": -0.15, "slope_cm-1_per_GPa": -5.0, "kinetic_energy_and_motion": "C 81%, N 19%; bends C₂N₃ groups"}, {"frequency_cm-1": 517, "symmetry": "Au", "allowed_in": "neither Raman nor infrared", "gruneisen_parameter": -0.13, "slope_cm-1_per_GPa": -4.4, "kinetic_energy_and_motion": "C 80%, N 20%; bends C₂N₃ groups"}, {"frequency_cm-1": 518, "symmetry": "B3g", "allowed_in": "Raman", "gruneisen_parameter": -0.12, "slope_cm-1_per_GPa": -4.1, "kinetic_energy_and_motion": "C 78%, N 22%; bends C₂N₃ groups"}, {"frequency_cm-1": 521, "symmetry": "Ag", "allowed_in": "Raman", "gruneisen_parameter": 0.16, "slope_cm-1_per_GPa": 5.5, "kinetic_energy_and_motion": "C 60%, N 40%; bends C₂N₃ groups"}, {"frequency_cm-1": 522, "symmetry": "B3u", "allowed_in": "infrared", "gruneisen_parameter": 0.15, "slope_cm-1_per_GPa": 5.1, "kinetic_energy_and_motion": "C 60%, N 40%; bends C₂N₃ groups"}, {"frequency_cm-1": 527, "symmetry": "B2u", "allowed_in": "infrared", "gruneisen_parameter": -0.13, "slope_cm-1_per_GPa": -4.6, "kinetic_energy_and_motion": "C 84%, N 16%; bends C₂N₃ groups"}, {"frequency_cm-1": 527, "symmetry": "Au", "allowed_in": "neither Raman nor infrared", "gruneisen_parameter": -0.13, "slope_cm-1_per_GPa": -4.6, "kinetic_energy_and_motion": "C 84%, N 16%; bends C₂N₃ groups"}, {"frequency_cm-1": 529, "symmetry": "B1u", "allowed_in": "infrared", "gruneisen_parameter": 0.11, "slope_cm-1_per_GPa": 3.7, "kinetic_energy_and_motion": "C 61%, N 39%; bends C₂N₃ groups"}, {"frequency_cm-1": 532, "symmetry": "B1g", "allowed_in": "Raman", "gruneisen_parameter": -0.11, "slope_cm-1_per_GPa": -3.9, "kinetic_energy_and_motion": "C 83%, N 17%; bends C₂N₃ groups"}, {"frequency_cm-1": 532, "symmetry": "B3g", "allowed_in": "Raman", "gruneisen_parameter": -0.11, "slope_cm-1_per_GPa": -3.8, "kinetic_energy_and_motion": "C 83%, N 17%; bends C₂N₃ groups"}, {"frequency_cm-1": 534, "symmetry": "B2g", "allowed_in": "Raman", "gruneisen_parameter": 0.15, "slope_cm-1_per_GPa": 5.5, "kinetic_energy_and_motion": "C 59%, N 41%; bends C₂N₃ groups"}, {"frequency_cm-1": 552, "symmetry": "B1g", "allowed_in": "Raman", "gruneisen_parameter": -0.03, "slope_cm-1_per_GPa": -1.1, "kinetic_energy_and_motion": "C 76%, N 24%; bends C₂N₃ groups"}, {"frequency_cm-1": 552, "symmetry": "B2u", "allowed_in": "infrared", "gruneisen_parameter": -0.03, "slope_cm-1_per_GPa": -1.0, "kinetic_energy_and_motion": "C 76%, N 24%; bends C₂N₃ groups"}, {"frequency_cm-1": 555, "symmetry": "Au", "allowed_in": "neither Raman nor infrared", "gruneisen_parameter": -0.03, "slope_cm-1_per_GPa": -1.1, "kinetic_energy_and_motion": "C 75%, N 25%; bends C₂N₃ groups"}, {"frequency_cm-1": 556, "symmetry": "B3g", "allowed_in": "Raman", "gruneisen_parameter": -0.02, "slope_cm-1_per_GPa": -0.9, "kinetic_energy_and_motion": "C 74%, N 25%; bends C₂N₃ groups"}, {"frequency_cm-1": 654, "symmetry": "B3u", "allowed_in": "infrared", "gruneisen_parameter": 0.19, "slope_cm-1_per_GPa": 8.2, "kinetic_energy_and_motion": "C 66%, N 33%; bends C₂N₃ groups"}, {"frequency_cm-1": 654, "symmetry": "Ag", "allowed_in": "Raman", "gruneisen_parameter": 0.19, "slope_cm-1_per_GPa": 8.4, "kinetic_energy_and_motion": "C 66%, N 33%; bends C₂N₃ groups"}, {"frequency_cm-1": 655, "symmetry": "B1u", "allowed_in": "infrared", "gruneisen_parameter": 0.14, "slope_cm-1_per_GPa": 6.1, "kinetic_energy_and_motion": "C 67%, N 33%; bends C₂N₃ groups"}, {"frequency_cm-1": 660, "symmetry": "B2g", "allowed_in": "Raman", "gruneisen_parameter": 0.08, "slope_cm-1_per_GPa": 3.5, "kinetic_energy_and_motion": "C 64%, N 36%; bends C₂N₃ groups"}, {"frequency_cm-1": 660, "symmetry": "Ag", "allowed_in": "Raman", "gruneisen_parameter": 0.04, "slope_cm-1_per_GPa": 1.7, "kinetic_energy_and_motion": "C 64%, N 36%; bends C₂N₃ groups"}, {"frequency_cm-1": 661, "symmetry": "B2g", "allowed_in": "Raman", "gruneisen_parameter": 0.14, "slope_cm-1_per_GPa": 5.9, "kinetic_energy_and_motion": "C 66%, N 34%; bends C₂N₃ groups"}, {"frequency_cm-1": 662, "symmetry": "B1u", "allowed_in": "infrared", "gruneisen_parameter": 0.08, "slope_cm-1_per_GPa": 3.6, "kinetic_energy_and_motion": "C 64%, N 36%; bends C₂N₃ groups"}, {"frequency_cm-1": 667, "symmetry": "B3u", "allowed_in": "infrared", "gruneisen_parameter": 0.05, "slope_cm-1_per_GPa": 2.4, "kinetic_energy_and_motion": "C 63%, N 36%; bends C₂N₃ groups"}, {"frequency_cm-1": 998, "symmetry": "B3u", "allowed_in": "infrared", "gruneisen_parameter": 0.22, "slope_cm-1_per_GPa": 14.5, "kinetic_energy_and_motion": "N 80%, C 19%; stretches C–N symmetrically"}, {"frequency_cm-1": 999, "symmetry": "Ag", "allowed_in": "Raman", "gruneisen_parameter": 0.23, "slope_cm-1_per_GPa": 15.6, "kinetic_energy_and_motion": "N 81%, C 19%; stretches C–N symmetrically"}, {"frequency_cm-1": 999, "symmetry": "B2g", "allowed_in": "Raman", "gruneisen_parameter": 0.23, "slope_cm-1_per_GPa": 15.1, "kinetic_energy_and_motion": "N 80%, C 19%; stretches C–N symmetrically"}, {"frequency_cm-1": 1001, "symmetry": "B1u", "allowed_in": "infrared", "gruneisen_parameter": 0.24, "slope_cm-1_per_GPa": 15.8, "kinetic_energy_and_motion": "N 81%, C 19%; stretches C–N symmetrically"}, {"frequency_cm-1": 1002, "symmetry": "Ag", "allowed_in": "Raman", "gruneisen_parameter": 0.16, "slope_cm-1_per_GPa": 10.4, "kinetic_energy_and_motion": "N 79%, C 21%; stretches C–N symmetrically"}, {"frequency_cm-1": 1003, "symmetry": "B1u", "allowed_in": "infrared", "gruneisen_parameter": 0.16, "slope_cm-1_per_GPa": 10.6, "kinetic_energy_and_motion": "N 79%, C 21%; stretches C–N symmetrically"}, {"frequency_cm-1": 1004, "symmetry": "B2g", "allowed_in": "Raman", "gruneisen_parameter": 0.17, "slope_cm-1_per_GPa": 11.4, "kinetic_energy_and_motion": "N 79%, C 21%; stretches C–N symmetrically"}, {"frequency_cm-1": 1005, "symmetry": "B3u", "allowed_in": "infrared", "gruneisen_parameter": 0.17, "slope_cm-1_per_GPa": 11.6, "kinetic_energy_and_motion": "N 80%, C 20%; stretches C–N symmetrically"}, {"frequency_cm-1": 1474, "symmetry": "B3g", "allowed_in": "Raman", "gruneisen_parameter": -0.1, "slope_cm-1_per_GPa": -9.9, "kinetic_energy_and_motion": "N 99%; stretches C–N antisymmetrically"}, {"frequency_cm-1": 1475, "symmetry": "Au", "allowed_in": "neither Raman nor infrared", "gruneisen_parameter": -0.1, "slope_cm-1_per_GPa": -9.9, "kinetic_energy_and_motion": "N 99%; stretches C–N antisymmetrically"}, {"frequency_cm-1": 1476, "symmetry": "B2u", "allowed_in": "infrared", "gruneisen_parameter": -0.1, "slope_cm-1_per_GPa": -9.8, "kinetic_energy_and_motion": "N 99%; stretches C–N antisymmetrically"}, {"frequency_cm-1": 1476, "symmetry": "B1g", "allowed_in": "Raman", "gruneisen_parameter": -0.1, "slope_cm-1_per_GPa": -9.8, "kinetic_energy_and_motion": "N 99%; stretches C–N antisymmetrically"}, {"frequency_cm-1": 1493, "symmetry": "B3u", "allowed_in": "infrared", "gruneisen_parameter": 0.04, "slope_cm-1_per_GPa": 4.2, "kinetic_energy_and_motion": "N 98%; stretches C–N antisymmetrically"}, {"frequency_cm-1": 1493, "symmetry": "B1u", "allowed_in": "infrared", "gruneisen_parameter": 0.04, "slope_cm-1_per_GPa": 4.2, "kinetic_energy_and_motion": "N 98%; stretches C–N antisymmetrically"}, {"frequency_cm-1": 1494, "symmetry": "Ag", "allowed_in": "Raman", "gruneisen_parameter": 0.04, "slope_cm-1_per_GPa": 4.2, "kinetic_energy_and_motion": "N 99%; stretches C–N antisymmetrically"}, {"frequency_cm-1": 1495, "symmetry": "B2g", "allowed_in": "Raman", "gruneisen_parameter": 0.04, "slope_cm-1_per_GPa": 4.2, "kinetic_energy_and_motion": "N 99%; stretches C–N antisymmetrically"}, {"frequency_cm-1": 2248, "symmetry": "B3g", "allowed_in": "Raman", "gruneisen_parameter": 0.01, "slope_cm-1_per_GPa": 0.8, "kinetic_energy_and_motion": "C 65%, N 35%; stretches C–N"}, {"frequency_cm-1": 2249, "symmetry": "Au", "allowed_in": "neither Raman nor infrared", "gruneisen_parameter": 0.01, "slope_cm-1_per_GPa": 0.8, "kinetic_energy_and_motion": "C 65%, N 35%; stretches C–N"}, {"frequency_cm-1": 2267, "symmetry": "B2u", "allowed_in": "infrared", "gruneisen_parameter": 0.0, "slope_cm-1_per_GPa": -0.4, "kinetic_energy_and_motion": "C 65%, N 35%; stretches C–N"}, {"frequency_cm-1": 2268, "symmetry": "B1g", "allowed_in": "Raman", "gruneisen_parameter": 0.0, "slope_cm-1_per_GPa": -0.4, "kinetic_energy_and_motion": "C 65%, N 35%; stretches C–N"}, {"frequency_cm-1": 2274, "symmetry": "B3u", "allowed_in": "infrared", "gruneisen_parameter": 0.05, "slope_cm-1_per_GPa": 8.2, "kinetic_energy_and_motion": "C 64%, N 36%; stretches C–N"}, {"frequency_cm-1": 2278, "symmetry": "B1u", "allowed_in": "infrared", "gruneisen_parameter": 0.06, "slope_cm-1_per_GPa": 8.9, "kinetic_energy_and_motion": "C 64%, N 36%; stretches C–N"}, {"frequency_cm-1": 2287, "symmetry": "Ag", "allowed_in": "Raman", "gruneisen_parameter": 0.04, "slope_cm-1_per_GPa": 6.0, "kinetic_energy_and_motion": "C 65%, N 35%; stretches C–N"}, {"frequency_cm-1": 2290, "symmetry": "B2g", "allowed_in": "Raman", "gruneisen_parameter": 0.04, "slope_cm-1_per_GPa": 6.0, "kinetic_energy_and_motion": "C 65%, N 35%; stretches C–N"}, {"frequency_cm-1": 2326, "symmetry": "B2g", "allowed_in": "Raman", "gruneisen_parameter": 0.04, "slope_cm-1_per_GPa": 5.9, "kinetic_energy_and_motion": "C 67%, N 33%; stretches C–N"}, {"frequency_cm-1": 2328, "symmetry": "Ag", "allowed_in": "Raman", "gruneisen_parameter": 0.04, "slope_cm-1_per_GPa": 5.5, "kinetic_energy_and_motion": "C 67%, N 33%; stretches C–N"}, {"frequency_cm-1": 2328, "symmetry": "B1u", "allowed_in": "infrared", "gruneisen_parameter": 0.05, "slope_cm-1_per_GPa": 7.5, "kinetic_energy_and_motion": "C 67%, N 33%; stretches C–N"}, {"frequency_cm-1": 2332, "symmetry": "B3u", "allowed_in": "infrared", "gruneisen_parameter": 0.04, "slope_cm-1_per_GPa": 6.7, "kinetic_energy_and_motion": "C 67%, N 33%; stretches C–N"}, {"frequency_cm-1": 2346, "symmetry": "Ag", "allowed_in": "Raman", "gruneisen_parameter": 0.07, "slope_cm-1_per_GPa": 10.6, "kinetic_energy_and_motion": "C 66%, N 34%; stretches C–N"}, {"frequency_cm-1": 2350, "symmetry": "B2g", "allowed_in": "Raman", "gruneisen_parameter": 0.08, "slope_cm-1_per_GPa": 12.2, "kinetic_energy_and_motion": "C 66%, N 34%; stretches C–N"}, {"frequency_cm-1": 2353, "symmetry": "B1u", "allowed_in": "infrared", "gruneisen_parameter": 0.06, "slope_cm-1_per_GPa": 9.8, "kinetic_energy_and_motion": "C 66%, N 34%; stretches C–N"}, {"frequency_cm-1": 2355, "symmetry": "B3u", "allowed_in": "infrared", "gruneisen_parameter": 0.06, "slope_cm-1_per_GPa": 8.8, "kinetic_energy_and_motion": "C 66%, N 34%; stretches C–N"}], "bulk_modulus_GPa": 15, "percent_change_of_axes_for_1_percent_of_volume": {"a": 0.09, "b": 0.19, "c": 0.72}}, "ground_state": {"method": "r²SCAN+rVV10", "program": "dft", "energy_above_hull_meV_per_atom": 293, "magnetic_order": "none"}, "notes_on_the_results": {"notes": ["The lowest frequency is too near zero to tell whether the crystal would distort, since for such a vibration a real one under 34 cm⁻¹ can't be told from an imaginary one.", "Its harmonic spectrum, by frozen waves, leaves it unsettled whether any mode is imaginary. The lowest came out at 18i cm⁻¹ at Γ."]}, "run_times": {"this_property": ["r²SCAN+rVV10 relaxation in a fixed cell, 6 runs (44 atoms, 72 k-points): from 20 s (1 step) to 77 s (8 steps) on 16 vCPUs (AMD EPYC), summing to 4.8 min.", "r²SCAN+rVV10 finite-difference Γ-point phonons with their ground state, 3 runs (44 atoms, 18 k-points): 5.2 to 6.1 min each on 16 vCPUs (AMD EPYC), summing to 17 min.", "Together these used 5.8 vCPU-hours."]}}